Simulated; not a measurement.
{"formula": "Hg3ZrSe2F6", "space_group": "P-3m1", "property": "electric field gradients and quadrupole couplings", "method": {"name": "r²SCAN", "program": "dft", "known_error": "These runs use's own PAW data, which differ from the ground state's."}, "notes": ["The gradients are for atoms at rest. Vzz is the tensor's principal value of largest size. A coupling is the size of eQVzz/h, for the isotope's tabulated quadrupole moment Q (Stone, IAEA, INDC(NDS)-0833, 2021).", "Spin–orbit coupling is left out, which can move the gradients at and beside Hg. In our tests it moved some heavy elements' by next to nothing, and Bi's in Bi₂Se₃ by over half.", "We haven't compared a gradient at Hg with measurement, so the known error doesn't cover it.", "The remaining notes are on the crystal's structure and ground state.", "The gap of a halide in r²SCAN is typically 25 to 35% too narrow, by our tests."], "structure": {"cell": {"a": 7.31, "c": 5.039}, "sites": [["Hg", "3e", 0.5, 0, 0], ["Zr", "1b", 0, 0, 0.5], ["Se", "2d", "1/3", "2/3", 0.2673], ["F", "6i", 0.1321, 0.8679, 0.7252]], "relaxed_in": "r²SCAN", "starting_structure": "a guess, made by putting other elements into another crystal's structure, and relaxing or resizing it with learned potentials"}, "values": {"sites": {"Hg": {"Vzz_1e21_V_per_m2": -57.4, "asymmetry": 0.2, "Vzz_axis": "towards a neighbouring Se", "isotope": "201Hg", "quadrupole_coupling_size_MHz": 537, "highest_NQR_line_MHz": 270}, "Zr": {"Vzz_1e21_V_per_m2": 2.37, "asymmetry": 0.0, "isotope": "91Zr", "quadrupole_coupling_size_MHz": 10.1, "highest_NQR_line_MHz": 3.03}, "Se": {"Vzz_1e21_V_per_m2": -6.29, "asymmetry": 0.0}, "F": {"Vzz_1e21_V_per_m2": 2.94, "asymmetry": 0.7}}}, "ground_state": {"method": "r²SCAN", "program": "dft", "energy_above_hull_meV_per_atom": 0, "magnetic_order": "none"}, "run_times": {"this_property": ["r²SCAN single point with electric field gradients (12 atoms, 200 k-points): 17 s on 4 vCPUs (Intel Xeon)."]}}